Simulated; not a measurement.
{"formula": "Bi3O5", "space_group": "C2/m", "property": "optical response and colour of a metal", "method": {"name": "r²SCAN", "program": "dft", "known_error": "In our tests on 21 metals, its reflectance near 633 nm missed the measured one by 4 percentage points in the median, but by 19 to 28 in copper, TiN and AuAl₂, and in an earlier test by 38 in VN."}, "notes": ["The spectrum is that of independent particles, without local fields or spin–orbit coupling. The free electrons' damping isn't calculated, but taken as 0.1 eV. The transitions between bands are smeared by 0.1 eV, and their lifetimes, which would smooth peaks and dips, are left out.", "A reflectance is a flat surface's at normal incidence, and the colour is that of its mirror reflection in daylight. They and ε are means over polarisations. The film is free-standing and has that mean ε, and the sunlight is AM1.5G. The sphere is far smaller than the wavelength, and a value for a range is a mean over photon energy. The dip is the lowest clear local minimum from 390 to 750 nm, and its place is only rough.", "The lowest plasmon is taken as the first energy at which ε₁ rises through zero with an ε₂ under 2, or under 5 if that zero is sharp. The strongest peak of energy loss can lie far higher."], "caution": "Some of these results are doubtful; see the notes after them.", "structure": {"cell": {"a": 11.668, "b": 5.617, "c": 4.215, "beta": 110.04}, "sites": [["Bi", "2a", 0, 0, 0], ["Bi", "4i", 0.3188, 0, 0.2758], ["O", "2c", 0, 0, 0.5], ["O", "8j", 0.1646, 0.2492, 0.1489]], "relaxed_in": "r²SCAN", "starting_structure": "a calculated one from the Materials Project"}, "values": {"unscreened_plasma_energy_of_free_electrons_eV": 2.3, "least_unscreened_plasma_energy_over_polarisations_eV": 0.25, "polarisation_of_plasmon_and_onset": "in the direction in which the crystal conducts best", "lowest_plasmon_eV": 1.36, "interband_onset_eV": 1.42, "width_of_clear_window_above_plasmon_eV": 0.05, "reflectance_percent": {"450 nm": 20, "550 nm": 17, "633 nm": 16, "650 nm": 15}, "permittivity_at_633_nm": {"ε1": 5.4, "ε2": 0.8}, "dip_in_reflectance": {"wavelength_nm": 670, "reflectance_percent": 15}, "interband_ε2": {"0.5 eV": 0.0, "0.75 eV": 0.0, "1 eV": 0.0, "1.25 eV": 0.05, "1.5 eV": 0.56, "2 eV": 0.75, "3 eV": 1.9, "5 eV": 5.8}, "colour_CIELAB": {"L*": 49, "a*": 0, "b*": -6, "C*": 6}, "sunlight_absorbed_by_an_opaque_piece_percent": 76, "daylight_through_a_10_nm_film_percent": 85, "width_of_hyperbolic_range_eV": 0.99, "absorption_of_a_small_sphere_in_water_um2_per_um3": {"400 to 700 nm": 3.1, "700 to 1350 nm": 8.4}, "mean_interband_ε2_from_800_to_2500_nm": 0.1}, "ground_state": {"method": "r²SCAN", "program": "dft", "energy_above_hull_meV_per_atom": 70, "magnetic_order": "none"}, "notes_on_the_results": {"notes": ["The free electrons' plasma energy is 2.30 eV (3.8 along c, 1.1 along b and 0.2 perpendicular to the bc plane). The plasmon is given for light polarised in the direction in which the crystal conducts best. With the transitions between bands, the lowest plasmon lies at 1.36 eV, where that polarisation's ε₁ rises through zero and ε₂, with the free electrons' part, is 1.2.", "Up to 8 eV, the mean ε₂ of the transitions between bands has a local peak of 8.0 at 5.7 eV. For light polarised in the direction in which the crystal conducts best, the ε₂ of the transitions between bands first reaches 1 at 1.42 eV. It stays under 1 from the plasmon up to 1.42 eV, which is a clear window of 0.05 eV, less than the transitions are smeared by.", "At 633 nm, by axis, ε is 2.8 + 0.96i at 3° from c, 6.4 + 0.58i along b and 6.9 + 0.85i nearly perpendicular to the bc plane. Depending on the polarisation, the reflectance runs from 8 to 20%, a contrast of 13 points by the unrounded values.", "Between 0.5 and 5 eV, a small sphere of it in water absorbs with its most prominent peak at 1.17 eV, where its cross-section for each volume is 45 μm² per μm³ and ε is −3.4 + 0.92i for the polarisation that absorbs most. The sphere's plasmon needs ε₁ near −3.5 and a small ε₂.", "From 0.3 eV, the lowest energy that is looked at, to 1.29 eV the crystal is hyperbolic: ε₁ is negative for one polarisation and positive for another, and in both larger in size than ε₂. The loss matters least at 0.84 eV, where ε is −14 + 2.4i along c and 6.1 + 0.01i perpendicular to the bc plane. Its upper end is set by the negative ε₁, and just beyond it ε is −0.92 + 0.94i along c.", "Its free electrons move almost only along one direction. Such a metal often opens a gap by a Peierls distortion, which needs a larger cell or less symmetry than the relaxation allows.", "The remaining notes are on the crystal's structure and ground state.", "The crystal's relaxation began in space group C2/c with 16 atoms in the primitive cell, and ended within 0.03 Å of the higher symmetry of space group C2/m.", "By the formula's charges, its Bi has a partly filled s shell, so in the real crystal those ions may split into two valences and open a gap. In our tests BaBiO₃, SrBiO₃ and BiO₂ were metals with one Bi site, but had gaps in lower forms with two."]}, "run_times": {"this_property": ["r²SCAN single point with independent-particle optics (8 atoms, 480 k-points, 40 empty bands): 21 min on 4 vCPUs (AMD EPYC)."]}}